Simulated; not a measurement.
{"formula": "Ca3Y2UN6", "space_group": "C2/m", "property": "band gap", "method": {"name": "HSE06, without phonons or spin–orbit coupling, but for the values that name the coupling", "program": "dft", "known_error": "In our three tests on gaps that end in an empty f level, HSE06 without spin–orbit coupling lay 0 to 1.1 eV above the measured optical gap."}, "notes": ["HSE06's band edges were sought on its k-mesh, at points where the ground state's bands lie at or near their edges, and where its own levels pointed to a narrower gap. So a place that symmetry doesn't fix is usually taken from those bands, and is only rough.", "The change that spin–orbit coupling makes to the gap is from HSE06 made self-consistent with it.", "Coordinates of k are in the reciprocal axes of the conventional cell.", "The remaining notes are on the crystal's structure and ground state.", "In our tests against measurement, r²SCAN bound U₂N₃ too strongly, by 0.12 to 0.15 eV per atom, though it had UN's formation energy right."], "structure": {"cell": {"a": 6.002, "b": 10.398, "c": 6.023, "beta": 109.46}, "sites": [["Ca", "2a", 0, 0, 0], ["Ca", "4g", 0, 0.3332, 0], ["Y", "4h", 0, 0.1667, 0.5], ["U", "2d", 0, 0.5, 0.5], ["N", "4i", 0.2646, 0, 0.7155], ["N", "8j", 0.2284, 0.3451, 0.721]], "relaxed_in": "r²SCAN", "starting_structure": "a calculated one from the Alexandria database"}, "values": {"band_gap_eV": 2.78, "gap_type": "indirect", "valence_top_at": "near k = (0.33, 0, −0.4)", "conduction_bottom_at": "zone-boundary point k = (0, 1, 0)", "least_direct_gap_eV": 2.83, "least_direct_gap_at": "zone-boundary point k = (0, 1, 0.5)", "band_gap_with_spin_orbit_eV": 2.71, "least_direct_gap_with_spin_orbit_eV": 2.79}, "ground_state": {"method": "r²SCAN", "program": "dft", "energy_above_hull_meV_per_atom": 0, "band_gap_eV": 1.72, "band_gap_with_spin_orbit_eV": 1.6, "magnetic_order": "none"}, "run_times": {"this_property": ["HSE06 single point with band energies, 2 runs (12 atoms): 28 s (3×3×3 k-mesh, bands at 5 k-points) and 58 s (4×4×4 k-mesh, bands at 4 k-points) on 16 vCPUs (AMD EPYC).", "HSE06+SOC single point with band energies (12 atoms, 3×3×3 k-mesh, bands at 5 k-points): 2.6 min on 16 vCPUs (AMD EPYC).", "Together these used 64 vCPU-minutes."]}}